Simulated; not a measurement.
{"property": "binding of a point defect to a dislocation", "host": "CdTe", "host_structure": "zinc-blende", "dislocation": "30° Shockley partial", "burgers_vector": "1/6⟨112⟩, 2.68 Å long", "line": "⟨110⟩", "glide_plane": "{111}", "core": "Te core", "form": "another bonding, which relaxed from the start 'glide set, with its core atoms paired along the line'", "defect": "Se in place of Te", "series": ["Substitutes for Te, and its vacancy, at the 30° Shockley partial (Te core) in CdTe, by defect", "Se in place of Te at the dislocations of CdTe, by dislocation"], "definition": "The defect's energy in the perfect crystal less that at its best place found at the core, each over the same cell without it, so that a positive value means attraction. The defect is defined by the atoms added and removed, and may take any shape. The main value has the Fermi level 57% of the way up each method's own gap, which is about as near to the middle as the clean cores stay neutral in HSE06, and on each side the charge that HSE06 makes stable there, among those found. The cores' own bands keep their filling.", "cell": "A periodic cell of 576 atoms, 18.5 Å long along the line, has two straight dislocations of opposite sign, joined by a ribbon of intrinsic stacking fault. Each lies 22 Å from the nearest other, and the cell was strained to cancel its mean stress, except along the line. The two cores are chemically unlike, and can carry opposite charges, which shifts each one's electrostatic potential. One dislocation takes the defect.", "method": "Plane-wave PAW DFT in our DFT code, at 0 K, with no vibrations or spin–orbit coupling. Every run has a cutoff of 330 eV (the middle of its fade, and below the program's default for many elements), with our DFT code's larger frozen core for Cd and Te, and Gaussian smearing of 0.01 eV. r²SCAN relaxed the structures, at its own lattice. The values in HSE06 and a dielectric-dependent r²SCAN hybrid (13.3% exact exchange, which is 1/ε∞ in r²SCAN) are single points on those. Each supercell's energy follows our DFT code's search for lower electronic states, magnetic ones included. The reference is a perfect supercell of 576 atoms with the same length along the line. Forces are under 0.02 eV/Å, at the k-point (¼, ¼, ¼). Charged cells have Kumagai and Oba's correction, with r²SCAN's static permittivity (a mean of 10.7), and the two cells are aligned by the potential at the atoms farthest from the cores. A charge counts only where our own test finds its carriers bound to the defect, and not spread through the cell or along a core. A carrier that only a hybrid's own relaxation would trap is missed.", "search": "At the core the learned potential PET-MAD made 68 relaxations, from unlike sites and from random leaps. At each charge of the main search another learned potential relaxed 48 starts. DFT relaxed 15 structures: the lowest of those and some sites picked for their strain or bonding, and at other charges its own lowest and some with a bond opened. The perfect crystal was searched likewise, with 3 in DFT.", "known_errors": "This kind of calculation missed its small check against measurements. In Si, r²SCAN binds neutral O 44% and neutral B 90% more strongly than measured, and neutral Au 53% more weakly, though measurements average over sites. A weaker check of sites, mostly against images of nitride alloys, passed with 9 of 10: in eight cases in GaN, AlN and diamond (four from one experiment) r²SCAN puts the solute on the observed side of the core, as its size alone would, and in GaN it picks the dislocation that gathers more Al, but not the one that gathers more Mg. Binding energies in other hosts, and the charge levels, are unchecked. In 15 repeats, a cell with 1.8 times the atoms changed r²SCAN's binding by 0.025 eV (3%) on average, and by up to 0.08 eV (20%) for a charged dopant in GaAs. In 5, a longer line changed it by 0.016 eV (1%) on average. In 29 random cases, two searches from different seeds, one twice as wide and neither with exchanges of atoms, gave main values within 0.05 eV in 25. For a vacancy and an interstitial in SiC they differed by 0.6 and 0.7 eV (19 and 66%). In 6 cases the energy at some charge differed by over 0.1 eV, so the other charges and the levels are less sure. On 67 bindings in 14 semiconductors, r²SCAN in VASP differed by 0.024 eV (2%) on average, and at most by 0.18 eV (43%), for Cu in InP. That leaves out five in which VASP ended in another spin state, and those in which it gave no value. In 58 tests of r²SCAN, PBEsol and RPBE on small cells, these settings gave forces within 0.5% of those at 600 eV with the default cores.", "charge": {"at_the_core": 0, "in_the_perfect_crystal": 0}, "binding_energy_eV": {"r²SCAN": 0.08, "HSE06": 0.1, "dielectric-dependent r²SCAN hybrid": 0.1}, "agreement": "All find attraction. They span 0.02 eV, or 21% of their mean size.", "by_charge": {"+2": {"r²SCAN at the core": "3 Cd at 2.60–2.61 Å, 0.0 μB, but not stable while the clean core is neutral, so the core itself may hold these carriers", "r²SCAN in the perfect crystal": "leaves holes in a band"}, "+1": {"r²SCAN at the core": "3 Cd at 2.60–2.61 Å, 1.0 μB, but not stable while the clean core is neutral, so the core itself may hold these carriers", "r²SCAN in the perfect crystal": "not calculated"}, "0": {"r²SCAN at the core": "3 Cd at 2.60–2.61 Å, 0.0 μB", "r²SCAN in the perfect crystal": "4 Cd at 2.69 Å, 0.0 μB", "binding_eV": {"r²SCAN": 0.08, "HSE06": 0.1}}, "−2": {"r²SCAN at the core": "not calculated", "r²SCAN in the perfect crystal": "leaves electrons in a band"}}, "charge_levels": {"about": "Transitions between the charges that count, in eV above the perfect crystal's valence edge, so with no shallow, hydrogen-like ones. HSE06 has only the charges that r²SCAN makes stable, or nearly so, in or near its gap, at the core or in the crystal. The core's are given only within the window in which the clean core stays neutral, as judged by the clean array's bands and by opening or forming a bond to trap two carriers, with like trials of one. Here it's narrowed by a deeper trap, which separate runs found by relaxing a guest's charged form without the guest.", "r²SCAN": {"crystal's_gap": 1.17, "in_the_perfect_crystal": "none found", "window": [0.55, 1.12], "at_the_core": "none found", "binding_eV_with_the_Fermi_level_at_the_window's_ends": [0.08, 0.08]}, "HSE06": {"crystal's_gap": 1.52, "in_the_perfect_crystal": "none found", "window": [0.86, 1.46], "at_the_core": "none found", "binding_eV_with_the_Fermi_level_at_the_window's_ends": [0.1, 0.1]}}, "by_place": {"about": "r²SCAN's binding at each unlike place that it relaxed, with the charge 0 there and in the perfect crystal.", "columns": ["x from the core's middle (Å)", "y", "the clean site's volume (% over the crystal's)", "nearest atoms", "binding (eV)"], "rows": [[-2.1, -0.4, 4.8, "3 Cd at 2.60–2.61 Å", 0.08], [1.6, -0.5, 6.8, "3 Cd at 2.60–2.61 Å", 0.08], [1.6, -0.5, -1.1, "3 Cd at 2.60–2.61 Å", 0.08], [-0.9, -4.2, -2.3, "4 Cd at 2.66–2.72 Å", 0.04], [-10.2, -11.7, 0.0, "4 Cd at 2.69–2.70 Å", 0.0, "between the dislocations"], [-2.4, -0.6, 4.8, "3 Cd at 2.59–2.60 Å", -0.34]]}, "structures_in_r²SCAN": {"about": "Of the main states. Atoms are given in Å from the guest, with z along the line, and at the core y normal to {111}. The crystal's nearest neighbours are 2.84 Å apart. A Löwdin charge depends on its basis, and suits only a comparison of the two places.", "clean_core": {"period_ang": 9.27, "in_9.27_ang_of_line": {"rings_of_3_4_5_or_7_atoms": {"4": 1}, "atoms_without_their_four_usual_neighbours": {"Te bonded to 3 Cd": 2}}, "shortest_and_longest_bonds_ang": {"Cd–Te": [2.76, 2.94]}, "least_and_greatest_bond_angle_deg": [84, 134]}, "at_the_core": {"ang_from_the_core's_middle": 2.1, "side": "level with its middle", "clean_site's_Voronoi_volume_percent_over_the_crystal's": 4.8, "clean_site's_neighbours": {"Cd": 3}, "electron's_potential_energy_at_the_clean_site_over_the_far_atoms'_eV": 0.81, "nearest_atoms": "3 Cd at 2.60–2.61 Å", "ang_off_its_site": 0.14, "host_atoms_that_moved_over_0.3_bonds": 0, "Lowdin_charge_e": -1.02, "moment_added_to_the_cell_muB": 0.0, "atoms": ["Se 0.00 0.00 0.00", "Cd -2.43 0.92 -0.13", "Cd 1.26 0.80 -2.13", "Cd -0.14 -2.58 -0.38", "Te 3.58 0.01 0.90", "Cd 2.37 0.86 3.23", "Te 1.16 -3.69 1.91", "Te -2.24 3.78 0.29", "Te 1.81 3.67 -1.82", "Te -3.93 0.10 2.18", "Te -0.03 0.08 4.57", "Te -3.92 0.09 -2.42", "Te -2.77 -3.69 -0.25", "Cd 0.51 4.59 0.51", "Te -0.02 0.07 -4.67", "Te 1.18 -3.71 -2.67", "Cd 3.82 -2.68 1.57", "Cd -0.09 -2.73 4.28", "Te 3.68 0.05 -3.49", "Te 1.91 3.74 2.88"]}, "in_the_perfect_crystal": {"nearest_atoms": "4 Cd at 2.69 Å", "ang_off_its_site": 0.0, "host_atoms_that_moved_over_0.3_bonds": 0, "Lowdin_charge_e": -1.08, "moment_added_to_the_cell_muB": 0.0, "relaxation_volume_from_the_cell's_pressure_ang3": -14.0, "atoms": ["Se 0.00 0.00 0.00", "Cd 0.00 -2.69 0.00", "Cd 2.54 0.90 0.00", "Cd -1.27 0.89 2.20", "Cd -1.27 0.89 -2.20", "Te -1.32 3.74 2.30", "Te -1.32 3.74 -2.30", "Te 2.65 3.74 0.00", "Te -3.97 0.00 2.30", "Te -3.97 0.00 -2.30", "Te 3.97 0.00 2.29", "Te 3.97 0.00 -2.29", "Te 1.32 -3.75 2.29", "Te -2.65 -3.75 0.00", "Te 1.32 -3.75 -2.29", "Te 0.00 0.00 4.60", "Te 0.00 0.00 -4.60"]}}, "run_times": ["r²SCAN relaxation of the host alone in the dipole's cell, with a search for lower electronic states, in our DFT code (576 atoms): 81 s on one H200.", "a search of a defect's sites and shapes, with the learned potential PET-MAD, 2 runs (576 atoms): 108 to 291 s each on 16 vCPUs (AMD EPYC 9755, Intel Xeon).", "r²SCAN relaxation of the defect in the dipole's cell, with a search for lower electronic states, in our DFT code, 15 runs (576 atoms): 76 to 193 s each on one H100.", "relaxations with a learned potential, and not DFT, 7 runs (576 atoms): 4 to 13 s each on one shared H100.", "r²SCAN relaxation of the host after the guest has left, in the dipole's cell, with a search for lower electronic states, in our DFT code, 6 runs (576 atoms): 91 to 116 s each on one H100.", "HSE06 single point of the defect in the dipole's cell, with a search for lower electronic states, in our DFT code, 2 runs (576 atoms): 189 to 197 s each on one H100.", "HSE06 single point of the host alone in the dipole's cell, with a search for lower electronic states, in our DFT code (576 atoms): 143 s on one H200.", "r²SCAN relaxation of carriers that the clean core traps, in the dipole's cell, with a search for lower electronic states, in our DFT code, 7 runs (576 atoms): 87 to 180 s each on one H100.", "HSE06 single point of carriers that the clean core traps, in the dipole's cell, with a search for lower electronic states, in our DFT code, 3 runs (576 atoms): 159 to 165 s each on one H100.", "dielectric-dependent r²SCAN hybrid single point of the defect in the dipole's cell, with a search for lower electronic states, in our DFT code (576 atoms): 273 s on one H100.", "dielectric-dependent r²SCAN hybrid single point of the host alone in the dipole's cell, with a search for lower electronic states, in our DFT code (576 atoms): 204 s on one H200.", "r²SCAN relaxation of the host alone in the perfect supercell, with a search for lower electronic states, in our DFT code (576 atoms): 61 s on one H100.", "r²SCAN relaxation of the defect in the perfect supercell, with a search for lower electronic states, in our DFT code, 3 runs (576 atoms): 75 to 100 s each on one H100.", "HSE06 single point of the defect in the perfect supercell, with a search for lower electronic states, in our DFT code (576 atoms): 206 s on one H100.", "HSE06 single point of the host alone in the perfect supercell, with a search for lower electronic states, in our DFT code (576 atoms): 135 s on one H200.", "dielectric-dependent r²SCAN hybrid single point of the defect in the perfect supercell, with a search for lower electronic states, in our DFT code (576 atoms): 258 s on one H100.", "dielectric-dependent r²SCAN hybrid single point of the host alone in the perfect supercell, with a search for lower electronic states, in our DFT code (576 atoms): 201 s on one H200."]}